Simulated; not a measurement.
{"formula": "CaNiSbO(PO4)2", "space_group": "Pnma", "property": "effective masses", "method": {"name": "r²SCAN+U without spin–orbit coupling or phonons, as the bare bands' conductivity masses, averaged over each edge's carriers at 300 K", "program": "The DFT code and BoltzTraP2 26.3.1", "known_error": "We have no test on magnets, whose masses depend strongly on the functional and the U."}, "notes": ["A carrier's mass is the harmonic mean over directions.", "The distance to the next band is the least at one k-point, among the states within 0.1 eV of the edge.", "The moments are held in their order, which a real crystal may have lost at 300 K. Another order, even of nearly the same energy, can halve or double a heavy mass.", "Values are capped at 50 mₑ. A heavier mass is only rough, and the interpolation's noise can make it far too light.", "These masses can depend strongly on the U, and with the same U two codes differed by a quarter in one of our tests. Real carriers in such a crystal may hop as small polarons, which are left out.", "Coordinates of k are in the reciprocal axes of the conventional cell.", "The remaining notes are on the crystal's structure and ground state.", "In our tests on oxides of divalent Mn or Ni, the gap in r²SCAN with a U was mostly too narrow, by up to 1.8 eV.", "r²SCAN+U can choose the wrong magnetic order, or give one to a crystal that really has none."], "caution": "Some of these results are doubtful; see the notes after them.", "values": {"electron_mass_mₑ": 1.9, "electron_masses_by_direction_mₑ": {"along b": 0.67, "along c": 18, "along a": "over 50"}, "electron_density_of_states_mass_mₑ": 3.6, "effective_density_of_conduction_states_at_300_K_per_cm3": 1.7e+20, "conduction_bottom_at": "zone-boundary point k = (0, 0, 0.5)", "distance_to_the_next_conduction_band_of_its_spin_eV": 0.13, "hole_mass_mₑ": 1.5, "hole_masses_by_direction_mₑ": {"along b": 0.5, "along c": "over 50", "along a": "over 50"}, "hole_density_of_states_mass_mₑ": 7.9, "effective_density_of_valence_states_at_300_K_per_cm3": 5.6e+20, "valence_top_at": "near k = (0.44, 0.48, 0.49)", "distance_to_the_next_valence_band_of_its_spin_eV": 0.0}, "structure": {"cell": {"a": 14.59, "b": 6.61, "c": 7.159}, "sites": [["Ca", "4c", 0.2057, 0.25, 0.1052], ["Ni", "4a", 0, 0, 0], ["Sb", "4c", 0.1182, 0.25, 0.6359], ["P", "4c", 0.3161, 0.25, 0.6075], ["P", "4c", 0.4241, 0.25, 0.1346], ["O", "4c", 0.0671, 0.25, 0.8823], ["O", "4c", 0.2487, 0.25, 0.4385], ["O", "4c", 0.2469, 0.25, 0.7769], ["O", "4c", 0.4842, 0.25, 0.3085], ["O", "4c", 0.479, 0.25, 0.953], ["O", "8d", 0.1268, 0.5571, 0.1139], ["O", "8d", 0.143, 0.5678, 0.6335]], "relaxed_in": "r²SCAN+U (U = 2.4 eV on Ni)", "starting_structure": "a calculated one from the Materials Project"}, "ground_state": {"method": "r²SCAN+U", "program": "dft", "energy_above_hull_meV_per_atom": 94, "magnetic_order": "antiferromagnetic"}, "notes_on_the_results": {"notes": ["Electrons, whose edge lies at the zone-boundary point k = (0, 0, 0.5): 0.67 mₑ along b, 18.2 along c and 80 along a, with a harmonic mean of 1.93. Their density-of-states mass, with all bands and valleys, is 3.64 mₑ. At the edge's own wavevector, the next band of its spin lies 0.18 eV higher. Among the states within 0.1 eV of the edge, that vertical distance falls to about 0.13 eV.", "Holes, whose edge lies at a point near k = (0.44, 0.48, 0.49): 0.50 mₑ along b, over 160 along c and over 160 along a, with a harmonic mean of 1.49. Their density-of-states mass, with all bands and valleys, is 7.88 mₑ. At the edge's own wavevector, the next band of its spin lies 0.01 eV lower. Among the states within 0.1 eV of the edge, that vertical distance falls to zero.", "HSE06 puts the conduction bottom at Γ, so the electrons' masses may differ from these.", "HSE06 puts the valence top at zone-boundary point k = (0, 0.5, 0), so the holes' masses may differ from these.", "The gap of these bands, 0.32 eV, is well under HSE06's, 0.64, but HSE06 can overstate the gaps of such compounds, so either may be the nearer.", "The real crystal may be a metal, without these band edges."]}, "run_times": {"this_property": ["r²SCAN+U single point with band energies, 9 runs (56 atoms, 60 k-points, spin-polarised): from 72 s (bands at 2 k-points) to 7.0 min (bands at 198 k-points) on 16 vCPUs, summing to 39 min.", "BoltzTraP2, band interpolation and Boltzmann transport (56 atoms, 8 bands, 696 irreducible k-points): 14 s on 4 vCPUs (AMD EPYC).", "Together these used 10 vCPU-hours."]}}